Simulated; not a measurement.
{"formula": "Ca2MoO4", "space_group": "Pbca", "property": "surface energy and band edges", "of": {"face": "(0 1 0)", "termination": "O, with Ca at 0.88 Å beneath it as cut"}, "method": {"name": "r²SCAN+U (U = 2.7 eV on Mo) on a slab", "program": "dft", "known_error": "Magnets with a gap are untested, and on ten faces of other crystals ionisation energies were on average 0.8 eV too low in r²SCAN and 0.4 eV off in HSE06, and up to 1.7 and 1.1 too low. No slab in those tests had a U."}, "notes": ["The slab was started in the crystal's magnetic order, and no other was tried at the face.", "The band edges are the crystal's own, and leave out the face's states in the gap.", "The moments are sizes, for each element's outermost atoms, however deep those lie. Each is within a sphere whose radius is about 0.4 of its atom's shortest bond, so a change in that bond at the face changes the value by that alone.", "The cut breaks 12.3 Ca–O (2.38 to 2.58 Å) and 6.2 Mo–O (2.02 Å) bonds per nm², for the two new faces together.", "The slab is bare and stoichiometric. A learned potential (PET-OMat) chose its cut and starting positions, from which r²SCAN+U relaxed it, with its middle held. A reconstruction may have been missed.", "The remaining notes are on the crystal's structure and ground state.", "The gap in r²SCAN+U may be too narrow, but a U on Mo or W can also open a gap in a crystal that is really a metal.", "r²SCAN+U can choose the wrong magnetic order, or give one to a crystal that really has none."], "caution": "Some of these results are doubtful; see the notes after them.", "values": {"surface_energy_J_per_m2": 1.1, "ionisation_energy_eV": 4.5, "electron_affinity_eV": 2.92, "gap_at_face_eV": 1.37, "filled_surface_states_above_valence_top_eV": 0.21, "tensile_surface_stress_averaged_over_directions_N_per_m": -0.7, "outer_atoms_move_out_from_slab_middle_A": {"O": -0.2}, "moment_within_spheres_of_topmost_atoms_μB": {"Mo": 0.89}, "their_moment_within_spheres_in_the_crystal_μB": {"Mo": 1.06}}, "structure": {"cell": {"a": 5.575, "b": 5.692, "c": 11.647}, "sites": [["Ca", "8c", 0.0089, 0.0553, 0.35], ["Mo", "4a", 0, 0, 0], ["O", "8c", 0.0875, 0.0356, 0.8334], ["O", "8c", 0.1971, 0.2103, 0.5333]], "relaxed_in": "r²SCAN+U (U = 2.7 eV on Mo)", "starting_structure": "a calculated one from the Alexandria database", "slab": {"atoms": 84, "thickness_A": 17.1, "surface_cell": {"a": 5.58, "b": 11.65, "gamma": 90.0}}}, "ground_state": {"method": "r²SCAN+U", "program": "dft", "energy_above_hull_meV_per_atom": 22, "magnetic_order": "antiferromagnetic"}, "notes_on_the_results": {"notes": ["A calculation of the band edges in HSE06 failed.", "The surface stress isn't converged with thickness: a thinner slab gives -1.0 N/m.", "In the slab's middle, the orbitals that have a U started from the crystal's own filling. Near its faces they went on from a thinner slab's, which had started from that too. The free atoms were slightly shaken. Some or all of the outer Mo ions ended in another filling than the crystal's. The outer ions' other fillings weren't searched, and one may lie lower."]}, "run_times": {"this_property": ["The learned potential PET-OMat, first guess at the structure, which DFT may not use (28 atoms): 9 s on 4 vCPUs (AMD EPYC).", "The learned potential PET-OMat, screening and relaxations of candidate slabs, 4 runs: from 88 s (at most 96 atoms, 1 face) to 8.6 min (at most 200 atoms, 5 faces) on 16 vCPUs, summing to 18 min.", "r²SCAN+U relaxation in a fixed cell (28 atoms, 9 k-points, spin-polarised, cell with vacuum, 7 steps): 1.8 min on 4 vCPUs (Intel Xeon).", "r²SCAN+U relaxation in a fixed cell, 8 runs (spin-polarised): from 46 s (28 atoms, 40 k-points, 6 steps) to 3.6 min (56 atoms, 6 k-points, cell with vacuum, 9 steps) on 16 vCPUs, summing to 15 min.", "r²SCAN+U single point, 4 runs (28 atoms, spin-polarised): from 93 s (40 k-points) to 1.8 min (16 k-points, cell with vacuum) on 4 vCPUs (Intel Xeon), summing to 6.5 min.", "r²SCAN+U single point, 7 runs (spin-polarised, cell with vacuum): from 16 s (28 atoms, 9 k-points) to 2.0 min (84 atoms, 8 k-points) on 16 vCPUs (AMD EPYC), summing to 7.2 min.", "r²SCAN+U single point (56 atoms, 8 k-points, spin-polarised, cell with vacuum): 5 s on one H100 GPU.", "r²SCAN+U single point with band energies, 3 runs (spin-polarised, cell with vacuum): from 3.2 min (56 atoms, 16 k-points, bands at 38 k-points) to 4.9 min (84 atoms, 8 k-points, bands at 22 k-points) on 16 vCPUs (AMD EPYC), summing to 12 min.", "r²SCAN+U single point with band energies (28 atoms, 18 k-points, bands at 1 k-point, spin-polarised): 27 s on 4 vCPUs (AMD EPYC).", "HSE06 single point with band energies, 2 runs (28 atoms, 18 k-points, bands at 3 k-points, spin-polarised): 74 to 81 s each on 16 vCPUs (AMD EPYC).", "PBEsol+U single point, 2 runs (28 atoms, 8 k-points, spin-polarised): 16 to 24 s each on 4 vCPUs.", "PBEsol+U search for the lowest filling of the orbitals (28 atoms, 8 k-points, spin-polarised, light settings): 89 s on 4 vCPUs (AMD EPYC).", "HSE06 single point (28 atoms, 9 k-points, spin-polarised, cell with vacuum): 21 min on 16 vCPUs (AMD EPYC).", "HSE06 single point, unfinished, 2 runs (56 atoms, 6 k-points, spin-polarised, cell with vacuum): 10 h each on 16 vCPUs (AMD EPYC).", "Together these used 341 vCPU-hours and 5 s of an H100.", "These runs were for 3 cuts of its faces together."]}}